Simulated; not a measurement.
{"formula": "Fe2P5O15", "space_group": "Pc", "property": "refractive index and optical absorption", "method": {"name": "r²SCAN+U by independent particles, moved to HSE06's gap, without excitons, local fields, phonons or spin–orbit coupling", "program": "dft", "known_error": "We have no test on magnets, and in our tests on 54 other crystals with direct gaps over 1.2 eV, it missed the refractive index measured below the gap by 3% on average."}, "notes": ["In a magnet one shift for all transitions is crude, and those within an ion's own shell, which colour many such crystals, are missing.", "HSE06 can hold up moments and open a false gap in a compound that is really a metal, as many with one d electron or a mixed valence are.", "The onsets share the error of HSE06's gap. In our tests on 44 magnetic insulators of 3d metals, HSE06 missed the measured gap, mostly an edge of absorption, by 0.7 eV on average, and was usually too wide.", "Coordinates of k are in the reciprocal axes of the conventional cell.", "The remaining notes are on the crystal's structure and ground state.", "In our tests on oxides, the gap in r²SCAN with a U missed measured ones by 0.5 eV on average, and was about as often too wide as too narrow.", "r²SCAN+U can choose the wrong magnetic order, or give one to a crystal that really has none."], "caution": "The crystal's structure or ground state is in some doubt; see the notes after the results.", "structure": {"cell": {"a": 5.257, "b": 8.056, "c": 13.409, "beta": 106.85}, "sites": [["Fe", "2a", 0, 0.2091, 0], ["Fe", "2a", 0.1402, 0.2146, 0.4382], ["P", "2a", 0.0694, 0.4339, 0.2231], ["P", "2a", 0.4262, 0.3196, 0.8608], ["P", "2a", 0.5779, 0.0249, 0.3244], ["P", "2a", 0.563, -0.008, 0.6069], ["P", "2a", 0.7194, 0.3261, 0.5777], ["O", "2a", 0.133, 0.3284, 0.1436], ["O", "2a", 0.2184, 0.2873, 0.9129], ["O", "2a", 0.3062, 0.4363, 0.7615], ["O", "2a", 0.2756, 0.0311, 0.5511], ["O", "2a", 0.4013, 0.1275, 0.3678], ["O", "2a", 0.4585, 0.1536, 0.7963], ["O", "2a", 0.4355, 0.3602, 0.5194], ["O", "2a", 0.5693, 0.0947, 0.213], ["O", "2a", 0.6949, 0.3773, 0.919], ["O", "2a", 0.7256, 0.1587, 0.644], ["O", "2a", 0.7045, 0.1134, 0.0509], ["O", "2a", 0.8119, 0.4537, 0.6702], ["O", "2a", 0.8685, 0.0194, 0.3856], ["O", "2a", 0.9178, 0.3097, 0.5186], ["O", "2a", 1.0065, 0.3567, 0.3153]], "relaxed_in": "r²SCAN+U (U = 2.5 eV on Fe)", "starting_structure": "a calculated one from the Materials Project"}, "values": {"refractive_index_at_long_wavelengths": 1.67, "electronic_permittivity": 2.78, "refractive_index_at_589_nm": 1.69, "refractive_index_at_589_nm_by_polarisation": {"along b": 1.67, "at 36° from c": 1.7, "at 19° from a": 1.72}, "birefringence_at_long_wavelengths": 0.044, "birefringence_at_589_nm": 0.05, "abbe_number": null, "onset_of_direct_absorption_at_1_per_μm_eV": 3.21, "onset_above_band_gap_eV": 2.18, "onset_of_direct_absorption_at_10_per_μm_eV": 4.14, "direct_absorption_at_589_nm_per_μm": 0, "efficiency_of_an_ideal_solar_cell_0.5_μm_thick_by_direct_absorption_percent": 0.6}, "ground_state": {"method": "r²SCAN+U", "program": "dft", "energy_above_hull_meV_per_atom": 28, "magnetic_order": "ferrimagnetic", "kind_of_order_is_decided_in_this_method": false}, "notes_on_the_results": {"notes": ["Every transition is moved up by 0.90 eV, which makes the least direct gap 3.08 eV, as in HSE06. The band gap in HSE06 is 1.03 eV, and without a phonon or the flip of a spin nothing is absorbed between the two.", "The transition across r²SCAN+U's least direct gap, at the zone-boundary point k = (0, 0.5, 0), is forbidden or nearly so: its Kane energy 2|p|²/m is under 0.01 eV. No transition at that point up to 3.0 eV higher has a mean Kane energy of 1 eV.", "Some polarisation reaches 1 per μm at 3.16 eV, and at 3.27 eV all of them do, a spread of 0.11 eV. The first polarisation lies along b and the last at 25° from a, 90° apart.", "Up to 10 eV, the mean ε₂, smoothed by 0.1 eV, has a peak of 0.79 at 4.2 eV.", "The mean index rises by 0.0254 from 656 to 486 nm, for an Abbe number of 27.4, which doesn't count, since with the flip of a spin the crystal could absorb some of that light across its band gap.", "Sunlight (AM1.5G) offers 46.4 mA/cm² above the band gap of 1.03 eV, of which a film 500 nm thick on a mirror, with no reflection at its front, absorbs 1.0 by direct transitions. With only the radiative loss of a perfect absorber with that gap, a film's efficiency would be 0.6%.", "The remaining notes are on the crystal's structure and ground state.", "The crystal's relaxation moved far from the starting structure.", "The magnetic order is undecided, since the lowest states are too close to rank with confidence."]}, "run_times": {"this_property": ["HSE06 single point with band energies (44 atoms, 16 k-points, bands at 4 k-points, spin-polarised): 95 s on 32 vCPUs (AMD EPYC).", "r²SCAN+U single point with independent-particle optics (44 atoms, 96 k-points, 289 bands, k·p interpolation between the k-points, spin-polarised): 3.7 min on 16 vCPUs (AMD EPYC).", "r²SCAN+U single point with independent-particle optics (44 atoms, 96 k-points, 1 k-point for the optics, 80 empty bands, spin-polarised): 6.1 min on 16 vCPUs (AMD EPYC).", "Together these used 3.5 vCPU-hours."]}}